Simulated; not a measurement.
{"formula": "MgCoRh2C", "space_group": "P4/mmm", "property": "relaxed structure and formation energy", "method": {"name": "r²SCAN", "program": "dft", "known_error": "On magnetic metals in our tests, it missed measured formation enthalpies by 0.08 eV per atom and volumes by 2% on average. Its competing phases and elements may have used any of our builds. Put on one zero, their energies agreed within 0.13 meV per atom in nine of ten, but about one magnetic run in fifty ended in another state."}, "notes": ["A learned potential took the relaxation's first steps, and DFT finished it. No distortion of lower symmetry was looked for, except any that an order of spins or orbitals brings, so the crystal may be unstable against one.", "The hull is built from a list of measured and predicted phases of these elements, in the same method. Most of those were relaxed by a learned potential and then loosely by DFT, which in a few left the potential's cell as it was.", "In our tests the cohesive energies of 22 transition metals missed by 0.4 eV per atom on average, and a compound carries its elements' errors in proportion.", "The states at the Fermi level are averaged over about 0.1 eV.", "Our list of phases has no other structure of this formula, so none was compared.", "r²SCAN puts the magnetic metals Cr, Fe and Co too low in energy beside many of their compounds, so one that has been made can seem unstable, most of all where that element is among its competing phases. In our tests, the formation energies of CoSb, Co₂P, Zr₂Co, HfCo₂, FeGe, FeSi and Cr₃Si lay about 0.1 to 0.2 eV per atom above measured ones, but those of Pt's alloys with Cr or Fe (CrPt₃, FePt, FePt₃ and Fe₃Pt) lay about as far below.", "r²SCAN can give a metal moments that are too large, or that the real one lacks, and can choose the wrong order."], "structure": {"cell": {"a": 4.043, "c": 3.796}, "sites": [["Mg", "1a", 0, 0, 0], ["Co", "1c", 0.5, 0.5, 0], ["Rh", "2e", 0, 0.5, 0.5], ["C", "1d", 0.5, 0.5, 0.5]], "relaxed_in": "r²SCAN", "before_relaxation": {"source": "a calculated one from the Alexandria database", "space_group": "P4/mmm", "cell": {"a": 4.082, "c": 3.791}, "sites": [["Mg", "1a", 0, 0, 0], ["Co", "1c", 0.5, 0.5, 0], ["Rh", "2e", 0, 0.5, 0.5], ["C", "1d", 0.5, 0.5, 0.5]]}}, "values": {"formation_energy_eV_per_atom": -0.188, "energy_above_hull_meV_per_atom": 38, "cohesive_energy_eV_per_atom": 5.18, "band_gap_eV": 0.0, "states_at_fermi_level_per_eV_per_atom": 0.38, "unenhanced_sommerfeld_coefficient_mJ_per_K2_per_mol_of_atoms": 0.89, "density_g_per_cm3": 8.06, "volume_Å3_per_atom": 12.41, "magnetic_order": "antiferromagnetic", "kind_of_order_is_decided_in_this_method": true, "net_moment_μB_per_formula_unit": 0.0, "dimensions_of_bonding": 3, "is_polar": false, "nearest_neighbours_Å": {"Co–C": 1.9, "Rh–C": 2.02, "Mg–Rh": 2.77}, "neighbours": {"Mg": "8 Rh at 2.77 Å and 4 Co at 2.86 Å [cuboctahedron]", "Co": "2 C at 1.90 Å (180° apart), 8 Rh at 2.77 Å and 4 Mg at 2.86 Å", "Rh": "2 C at 2.02 Å (180° apart), 4 Mg at 2.77 Å, 4 Co at 2.77 Å and 4 Rh at 2.86 Å", "C": "2 Co at 1.90 Å and 4 Rh at 2.02 Å [CCo₂Rh₄ octahedron]"}, "shortest_distances_of_other_pairs_Å": {"Mg–Mg": 3.8, "Co–Co": 3.8}, "lowest_mixture_of_other_formulas": [{"formula": "MgRh3C", "space_group": "Pm-3m", "share_of_atoms": 0.5, "formation_energy_eV_per_atom": -0.267, "structure_is_by_analogy": true}, {"formula": "MgRh", "space_group": "Pm-3m", "share_of_atoms": 0.2, "formation_energy_eV_per_atom": -0.467, "structure_is_from": "the Materials Project"}, {"formula": "Co", "share_of_atoms": 0.2}, {"formula": "C", "share_of_atoms": 0.1}], "energy_above_that_mixture_meV_per_atom": 38}, "notes_on_the_results": {"notes": ["The formation energy is relative to hcp Mg, ferromagnetic fcc Co (lower in r²SCAN than its usual form), fcc Rh and graphite."]}, "run_times": {"relaxation_and_ground_state": ["The learned potential PET-OMat, first guess at the structure, which DFT may not use (5 atoms): 10 s on 4 vCPUs (AMD EPYC).", "r²SCAN single point, 12 runs: from 7 s (5 atoms, 128 k-points, spin-polarised) to 21 s (10 atoms, 384 k-points, spin-polarised, light settings) on 4 vCPUs (AMD EPYC), summing to 2.7 min.", "r²SCAN single point (10 atoms, 700 k-points, spin-polarised): 20 s on 16 vCPUs (AMD EPYC).", "r²SCAN relaxation (5 atoms, 588 k-points, spin-polarised, 5 steps): 18 s on 4 vCPUs (AMD EPYC).", "r²SCAN relaxation (10 atoms, 320 k-points, spin-polarised, 5 steps): 16 s on 16 vCPUs (AMD EPYC).", "r²SCAN single point with band energies (10 atoms, 700 k-points, bands at 293 k-points, spin-polarised): 26 s on 16 vCPUs (AMD EPYC).", "Together these used 29 vCPU-minutes."]}}